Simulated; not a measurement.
{"formula": "Na2Sc2HfSe6", "space_group": "C2/m", "property": "relaxed structure and formation energy", "method": {"name": "r²SCAN+rVV10", "program": "dft"}, "notes": ["A learned potential took the relaxation's first steps, and DFT finished it. No distortion of lower symmetry was looked for, except any that an order of spins or orbitals brings, so the crystal may be unstable against one.", "The values with spin–orbit coupling rest on a further run, with no atom moved. All the others leave it out.", "The hull is built from a list of measured and predicted phases of these elements, in the same method. Most of those were relaxed by a learned potential and then loosely by DFT, which in a few left the potential's cell as it was.", "In our tests the cohesive energies of 22 transition metals missed by 0.4 eV per atom on average, and a compound carries its elements' errors in proportion.", "A label such as Se1 counts that element's sites, in the structure's order.", "The formation energy is relative to bcc Na, hcp Sc (ferromagnetic in r²SCAN+rVV10, unlike the real metal; the moments lower that metal by about 40 meV per Sc atom), hcp Hf and trigonal Se.", "Our list of phases has no other structure of this formula, so none was compared.", "The gap in r²SCAN+rVV10 is typically 20 to 30% too narrow, by our tests.", "With spin–orbit coupling a gap in r²SCAN+rVV10 is usually too narrow, so it needn't be nearer the real one than the gap without."], "values": {"formation_energy_eV_per_atom": -1.76, "energy_above_hull_meV_per_atom": 5, "cohesive_energy_eV_per_atom": 4.81, "band_gap_eV": 1.39, "gap_is_direct": false, "least_direct_gap_eV": 2.1, "density_g_per_cm3": 4.91, "volume_Å3_per_atom": 24.25, "magnetic_order": "none", "formation_energy_with_spin_orbit_eV_per_atom": -1.758, "band_gap_with_spin_orbit_eV": 1.24, "least_direct_gap_with_spin_orbit_eV": 1.98, "dimensions_of_bonding": 3, "is_polar": false, "nearest_neighbours_Å": {"Hf–Se": 2.67, "Sc–Se": 2.71, "Na–Se": 2.95}, "neighbours": {"Na": "6 Se (4 at 2.95 and 2 at 2.96 Å) [NaSe₆ octahedron, angles 81 to 99°]", "Sc": "6 Se at 2.71 Å [ScSe₆ octahedron]", "Hf": "6 Se (4 at 2.67 and 2 at 2.68 Å) [HfSe₆ octahedron]", "Se1": "1 Hf at 2.68 Å, 2 Sc at 2.71 Å and 2 Na at 2.95 Å", "Se2": "1 Hf at 2.67 Å, 2 Sc at 2.71 Å and 2 Na at 2.95 and 2.96 Å"}, "shortest_distances_of_other_pairs_Å": {"Na–Na": 3.84, "Sc–Hf": 3.85, "Sc–Sc": 3.85}, "lowest_mixture_of_other_formulas": [{"formula": "NaScSe2", "space_group": "R-3m", "share_of_atoms": 0.727, "formation_energy_eV_per_atom": -1.847, "structure_is_by_analogy": true}, {"formula": "HfSe2", "space_group": "P-3m1", "share_of_atoms": 0.273, "formation_energy_eV_per_atom": -1.545, "structure_is_from": "the Materials Project"}], "energy_above_that_mixture_meV_per_atom": 5}, "structure": {"cell": {"a": 6.681, "b": 11.554, "c": 7.266, "beta": 108}, "sites": [["Na", "4g", 0, 0.1678, 0], ["Sc", "4h", 0, 0.3329, 0.5], ["Hf", "2c", 0, 0, 0.5], ["Se", "4i", 0.2563, 0, 0.2801], ["Se", "8j", 0.2395, 0.164, 0.7208]], "relaxed_in": "r²SCAN+rVV10", "before_relaxation": {"source": "a calculated one from the Alexandria database", "space_group": "C2/m", "cell": {"a": 6.73, "b": 11.618, "c": 7.457, "beta": 107.63}, "sites": [["Na", "4g", 0, 0.1673, 0], ["Sc", "4h", 0, 0.3327, 0.5], ["Hf", "2c", 0, 0, 0.5], ["Se", "4i", 0.2572, 0, 0.2849], ["Se", "8j", 0.2376, 0.1641, 0.7163]]}}, "notes_on_the_results": {"notes": ["Through its 6 Se, Na shares edges with 3 Na, 4 Sc and 2 Hf, and corners with 4 Sc and 2 Hf. Through its 6 Se, Sc shares edges with 4 Na, 3 Sc and 3 Hf, and corners with 4 Na. Through its 6 Se, Hf shares edges with 4 Na and 6 Sc, and corners with 4 Na.", "The relaxed crystal is itself among the listed phases, one from Alexandria.", "No moments survive from a start with parallel spins.", "The band gap is indirect, from Γ to the zone-boundary point k = (0.5, 0.5, −0.5). The least direct gap lies at a point near k = (0, 0.86, 0). Here k is in the reciprocal axes of the conventional cell."], "on_the_method": {"known_error": "On compounds with a large volume per atom in our tests, it missed measured formation enthalpies by 0.06 eV per atom and volumes by 1.7% on average. Its competing phases and elements may have used any of our builds. Put on one zero, their energies agreed within 0.13 meV per atom in nine of ten, but about one magnetic run in fifty ended in another state."}}, "run_times": {"relaxation_and_ground_state": ["The learned potential PET-MAD, first guess at the structure, which DFT may not use (11 atoms): 10 s on 4 vCPUs (AMD EPYC).", "r²SCAN+rVV10 single point, 2 runs (11 atoms): 8 s (3×3×3 k-mesh) and 14 s (32 k-points, spin-polarised) on 4 vCPUs (AMD EPYC).", "r²SCAN+rVV10 single point (11 atoms, 180 k-points): 9 s on 16 vCPUs (AMD EPYC).", "r²SCAN+rVV10 relaxation (11 atoms, 32 k-points, 5 steps): 8 s on 16 vCPUs (AMD EPYC).", "r²SCAN+rVV10 single point with band energies (11 atoms, 32 k-points, bands at 83 k-points): 8 s on 16 vCPUs (AMD EPYC).", "r²SCAN+rVV10 single point with band energies, 2 runs (11 atoms, 32 k-points): 12 s (bands at 36 k-points) and 13 s (bands at 15 k-points) on 4 vCPUs (AMD EPYC).", "r²SCAN+rVV10+SOC single point with band energies, 2 runs (11 atoms, 3×3×3 k-mesh): 10 s (with a search for the band edges over many further k-points) and 11 s (bands at 11 k-points) on 16 vCPUs (AMD EPYC).", "Together these used 16 vCPU-minutes."]}}